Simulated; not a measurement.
{"fragment": "CH3CH(CH3)N", "formula": "C3H7N", "face": "Ni₂Al₃(10-11)", "about": "Part of a network of reactions for the thermal atomic layer deposition of Ni2Al3 on itself. The slab was cut from the crystal at rev-vdW-DF2's lattice (a = 4.023, c = 4.895 Å), and is 8.5 Å thick, with its lowest 56% of atoms held and Al outermost. In rev-vdW-DF2 it had the lowest surface energy of 27 endings of 9 low-index faces that aren't polar, each in its smallest cell, at chemical potentials midway between those of the film's equilibria with its two neighbouring solids. In rev-vdW-DF2's tests of this slab with Cl, CO and an adatom, a finer k-mesh than the energies' moved an energy of adsorption by up to 0.01 eV (0.9%), a wider cell (where the site was the same) by 0.01 eV (0.9%), and more held layers by 0.04 eV (2.9%), where the percentages are of those energies' mean size.", "method": "Plane-wave PAW DFT. rev-vdW-DF2 made the structures and vibrations, from starts that learned potentials proposed, and r²SCAN+rVV10, optB88-vdW and RPBE are single points on those structures. optB88-vdW is close kin to rev-vdW-DF2, so their agreement shows little, and RPBE has no dispersion, so it binds large fragments too weakly. A star marks what is adsorbed. Each fragment is alone in its cell on a clean face, where a film that grows is crowded and rough. Energies are electronic, with no zero-point energy unless they say so. The slab is Al60Ni30, with its lowest 50 atoms held, in a cell of 1.21 nm² by 25 Å, with a dipole correction. Its k-mesh is 2×2 shifted for structures and 3×3 for energies, which are extrapolated from a Gaussian smearing of 0.2 eV. Each energy had a search for lower electronic states. rev-vdW-DF2's also tested for a magnet, and the other methods have spin only where it found one. Free molecules and solids were relaxed in rev-vdW-DF2 too, in cells and meshes of their own, and each method has one cutoff for them and the slab. Atoms count as bonded within 1.22 times the sum of their covalent radii plus 0.1 Å, and hollows of different stacking aren't told apart. Wavenumbers are with the slab held still, so by the reduced mass the stretch of a bond to one of its atoms is too low, by up to about half where that atom is much the lighter.", "search": "The learned potential PET-MAD relaxed 112 starts, which were made by docking it at random sites. It then tried 64 changes to the lowest. Another learned potential relaxed 144 more starts. DFT relaxed 5 of the proposed structures.", "known_errors": ["Against 9 binding energies of H, O and small molecules on Ru, Rh and Ir, derived from measurements, the mean absolute error was 0.33 eV (29% of the mean size) in rev-vdW-DF2, 0.49 (43%) in r²SCAN+rVV10, 0.33 (29%) in optB88-vdW and 0.29 (25%) in RPBE. In rev-vdW-DF2, all of them were too strong. RPBE's error is mostly that of NH₃ and two alkanes, which it binds too weakly or not at all. In rev-vdW-DF2, 7 differences between them of over 0.2 eV (0.61 on average) were 25% off, and 100% had the right sign. So rev-vdW-DF2 missed our pass mark (0.2 eV and 25%, with differences under 50% off and 85% right in sign). Trends between faces are barely tested. No measured case had a halogen, a precursor or a large ligand, or was on Mo or a compound.", "A random 75 early fragments were searched again, about three times as hard and from another seed. In rev-vdW-DF2 that found a state over 0.1 eV lower (3% of a mean formation energy) in 6 of them, by at most 0.8 eV. The larger ones among them had had about 50 to 65 starts on PET-MAD, where later ones have 112."], "first_starts_that_became_something_else_on_PET-MAD": {"CH3C(CH3)N* + H*": 2, "CH3CHNCH3*": 1}, "formation_energy_eV": {"reaction": "3 CH4(g) + NH3(g) → CH3CH(CH3)N* + 4 H2(g)", "rev-vdW-DF2": 0.61, "r²SCAN+rVV10": 0.84, "optB88-vdW": 0.47, "RPBE": 1.94, "range": "1.47 eV, 152% of their mean size (0.37 eV without RPBE)", "signs": "agree"}, "in_rev-vdW-DF2": {"bonded": "N to 3 Al", "bonds_to_the_slab_Å": {"N11–Al(s)": [1.96, 1.96, 1.98]}, "own_bonds_Å": {"C1–C5": 1.53, "C5–C7": 1.53, "C5–N11": 1.49}, "bader_charge_e": -1.69, "bader_charges_e": {"C1": 0.01, "C5": 0.34, "C7": 0.01, "N11": -1.96}, "work_function_eV": {"clean": 3.87, "with_it": 3.54}, "largest_move_of_a_slab_atom_Å": 0.49, "wavenumbers_cm-1": "49 74 89 200 252 257 270 356 406 532 552 812 894 924 939 1093 1116 1140 1307 1309 1349 1367 1414 1431 1435 1443 2831 2901 2907 2965 2968 3001 3007", "poses_and_their_eV_above_it_on_the_structures_mesh": [["N to 3 Al", 0.0], ["N to 3 Al", 0.06]], "structure_Å": "C1 0.00 0.00 3.06; H2 0.21 -0.13 4.13; H3 -0.97 0.51 2.96; H4 -0.10 -1.01 2.62; C5 1.11 0.80 2.38; H6 2.06 0.24 2.49; C7 1.29 2.17 3.03; H8 1.52 2.06 4.10; H9 2.12 2.73 2.57; H10 0.37 2.78 2.93; N11 0.84 0.94 0.91; Al(s) -0.67 1.85 0.06; Al(s) 2.06 2.11 -0.11; Al(s) 0.39 -0.68 -0.11"}, "run_times": ["a search for a fragment's poses with the learned potential PET-MAD (101 atoms): 779 s on 16 vCPUs (AMD EPYC).", "relaxations with a learned potential, and not DFT (101 atoms): 29 s on one shared H100.", "rev-vdW-DF2 relaxation of a slab, 6 runs (90 to 101 atoms): 31 to 275 s each on 16 vCPUs (AMD EPYC, Intel Xeon).", "rev-vdW-DF2 single point on a slab, with a search for lower electronic states, 3 runs (90 to 101 atoms): 43 to 1,257 s each on 16 vCPUs (Intel Xeon).", "r²SCAN+rVV10 single point on a slab, with a search for lower electronic states, 2 runs (90 to 101 atoms): 118 to 135 s each on 16 vCPUs (AMD EPYC).", "optB88-vdW single point on a slab, with a search for lower electronic states, 2 runs (90 to 101 atoms): 32 to 77 s each on 16 vCPUs (AMD EPYC, Intel Xeon).", "RPBE single point on a slab, with a search for lower electronic states, 2 runs (90 to 101 atoms): 42 s each on 16 vCPUs (AMD EPYC).", "rev-vdW-DF2 force constants of an adsorbate by finite differences in the DFT code, 2 runs (101 atoms): 1,082 to 1,644 s each on 16 vCPUs (Intel Xeon)."]}